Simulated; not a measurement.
{"formula": "Ba2SrB18", "space_group": "P4/mmm", "property": "Bader charges", "method": {"name": "r²SCAN, with Bader's analysis of the density", "program": "our DFT code", "known_error": "In our tests on over 100 crystals, our DFT code's and VASP's mean charges of an element differed by 0.01 e in the median, and by about 0.3 e at most, in perchlorates, where our DFT code's match a calculation with all the electrons."}, "notes": ["A Bader charge is not an oxidation state: in a salt it's usually smaller, and in an alloy it also counts how the atoms share the space.", "Our own script averages the atoms' charges, and gives any maximum of the density on a bond between two like atoms of a non-metal or metalloid to those atoms.", "Electrons between the atoms, as in an electride, count as an atom's unless the density has a maximum there."], "caution": "The crystal's structure or ground state is in some doubt; see the notes after the results.", "structure": {"cell": {"a": 4.242, "c": 12.727}, "sites": [["Ba", "2g", 0, 0, 0.3321], ["Sr", "1a", 0, 0, 0], ["B", "2h", 0.5, 0.5, 0.0668], ["B", "2h", 0.5, 0.5, 0.2631], ["B", "2h", 0.5, 0.5, 0.4013], ["B", "4o", 0.2052, 0.5, 0.5], ["B", "8t", 0.2047, 0.5, 0.1642]], "relaxed_in": "r²SCAN", "starting_structure": "a calculated one from the Materials Project"}, "values": {"mean_charges_e": {"Ba": 1.43, "Sr": 1.55, "B": -0.25}, "mean_basin_volumes_Å3": {"Ba": 21.8, "Sr": 17.0, "B": 9.4}}, "ground_state": {"method": "r²SCAN", "program": "our DFT code", "energy_above_hull_meV_per_atom": 2, "magnetic_order": "none"}, "notes_on_the_results": {"notes": ["The remaining notes are on the crystal's structure and ground state.", "The ground state's bands, in r²SCAN, touch or overlap only slightly, and that functional can close a real gap."]}, "run_times": {"this_property": ["Our DFT code, r²SCAN single point with Bader charges (21 atoms, 392 k-points): 11 s on 16 vCPUs (AMD EPYC)."]}}